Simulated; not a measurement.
{"formula": "Ni2TaIn", "space_group": "P4/mmm", "property": "Bader charges", "method": {"name": "r²SCAN, with Bader's analysis of the density", "program": "our DFT code", "known_error": "In our tests on over 100 crystals, our DFT code's and VASP's mean charges of an element differed by 0.01 e in the median, and by about 0.3 e at most, in perchlorates, where our DFT code's match a calculation with all the electrons."}, "notes": ["A Bader charge is not an oxidation state: in a salt it's usually smaller, and in an alloy it also counts how the atoms share the space.", "Our own script averages the atoms' charges, and gives any maximum of the density on a bond between two like atoms of a non-metal or metalloid to those atoms.", "Electrons between the atoms, as in an electride, count as an atom's unless the density has a maximum there.", "The values leave out spin–orbit coupling."], "caution": "The crystal's structure or ground state is in some doubt; see the notes after the results.", "structure": {"cell": {"a": 3.137, "c": 6.088}, "sites": [["Ni", "2g", 0, 0, 0.2155], ["Ta", "1c", 0.5, 0.5, 0], ["In", "1d", 0.5, 0.5, 0.5]], "relaxed_in": "r²SCAN", "starting_structure": "a calculated one from the Alexandria database"}, "values": {"mean_charges_e": {"Ni": -0.71, "Ta": 1.24, "In": 0.19}, "mean_basin_volumes_Å3": {"Ni": 14.1, "Ta": 13.6, "In": 18.1}}, "ground_state": {"method": "r²SCAN", "program": "our DFT code", "energy_above_hull_meV_per_atom": 85, "magnetic_order": "none"}, "notes_on_the_results": {"notes": ["The remaining notes are on the crystal's structure and ground state.", "Another structure of this formula, one built by analogy in space group Fm-3m, lies 10 meV per atom below the crystal."]}, "run_times": {"this_property": ["Our DFT code, r²SCAN single point with Bader charges (4 atoms, 3,584 k-points): 32 s on 4 vCPUs (Intel Xeon)."]}}